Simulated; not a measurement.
{"step": "cyclo[C(CO)CHCHCHCH]* → cyclo[C(CO)CCHCHCH]* + H*", "face": "Pt(111)", "about": "Part of a network of reactions for the thermal atomic layer deposition of Pt on itself. The slab was cut from the crystal at rev-vdW-DF2's lattice (a = 3.954 Å), and is 6.8 Å thick, with its lowest 50% of atoms held. In rev-vdW-DF2's tests of this slab with Cl, CO and an adatom, a finer k-mesh than the energies' moved an energy of adsorption by up to 0.02 eV (1.5%), a wider cell (where the site was the same) by 0.03 eV (1.7%), and more held layers by 0.04 eV (2.7%), where the percentages are of those energies' mean size.", "method": "Plane-wave PAW DFT in our DFT code. rev-vdW-DF2 made the structures and vibrations, from starts that learned potentials proposed, and r²SCAN+rVV10, optB88-vdW and RPBE are single points on those structures. optB88-vdW is close kin to rev-vdW-DF2, so their agreement shows little, and RPBE has no dispersion, so it binds large fragments too weakly. A star marks what is adsorbed. Each fragment is alone in its cell on a clean face, where a film that grows is crowded and rough. Energies are electronic, with no zero-point energy unless they say so. The slab is Pt76, with its lowest 38 atoms held, in a cell of 1.29 nm² by 22.5 Å, with a dipole correction. Its k-mesh is 2×2 shifted for structures and 3×3 shifted for energies, which are extrapolated from a Gaussian smearing of 0.2 eV. Each energy had a search for lower electronic states. rev-vdW-DF2's also tested for a magnet, and the other methods have spin only where it found one. Wavenumbers are with the slab held still, so by the reduced mass the stretch of a bond to one of its atoms is too low, by up to about half where that atom is much the lighter. Reactants and products are each at their lowest found, and apart, from runs that aren't among those timed here. Free molecules and solids were relaxed in rev-vdW-DF2 too, in cells and meshes of their own, and each method has one cutoff for them and the slab. Atoms count as bonded within 1.22 times the sum of their covalent radii plus 0.1 Å, and hollows of different stacking aren't told apart.", "search": "The learned potential PET-MAD began 18 scans and 40 guesses with the bonds half made, and refined the lowest, which it also tried at 24 other places. Another learned potential climbed from 32 copies of the lowest tops. DFT tried 2 of the lowest paths, and a lower one may exist. Moves between sites and conformers are taken to be faster than the step. One calculator jumped between all these structures, which is the likely cause of any warning on its trajectory's energy.", "known_errors": ["Against 15 barriers of small molecules on Ru, Rh, Ir and NiAl, derived from measurements (three are those of functionals that match molecular beams, one of them RPBE), the mean absolute error was 0.41 eV (46% of the mean size) in rev-vdW-DF2, 0.50 (55%) in r²SCAN+rVV10, 0.35 (39%) in optB88-vdW and 0.16 (18%) in RPBE. On average rev-vdW-DF2 put the 7 from the gas 0.56 eV (77%) too low, the 5 splittings on the surface 0.29 eV (31%) too low and the 3 recombinations 0.28 eV (22%) too high. In rev-vdW-DF2, 29 differences between them of over 0.2 eV (0.87 on average) were 58% off, and 86% had the right sign. So rev-vdW-DF2 missed our pass mark (0.2 eV and 25%, with differences under 50% off and 85% right in sign). RPBE met it. Trends between faces are barely tested. No measured case had a halogen, a precursor or a large ligand, or was on Mo or a silicide.", "A random 162 steps were searched again on PET-MAD alone, about three times as hard and from another seed. In rev-vdW-DF2 its top was over 0.1 eV lower (about 14% of a typical barrier) in 24, and that much higher in 11. Only 10 of the lower ones were converged saddles that lead to the products, and those were at most 0.5 eV lower.", "As a test of the program alone, VASP made r²SCAN+rVV10 single points on the same structures for 1099 steps of smaller fragments without spin. Its barriers differed from our DFT code's by a mean 0.004 eV (0.6% of their mean size), and by at most 0.03."], "outcome": "The top is a saddle that was converged on DFT's forces, with a negative curvature along its mode. DFT relaxations from its two sides gave the structures before and after it. Those could stop at 0.05 eV/Å, so either may be a shelf and no true minimum.", "top_above_the_reactants_eV": {"rev-vdW-DF2": 1.33, "r²SCAN+rVV10": 1.34, "optB88-vdW": 1.34, "RPBE": 1.25, "range": "0.09 eV, 7% of their mean size (0.01 eV without RPBE)"}, "top_above_the_free_molecule_eV": {"rev-vdW-DF2": -1.87, "r²SCAN+rVV10": -2.43, "optB88-vdW": -1.67, "RPBE": -0.15, "range": "2.28 eV, 149% of their mean size (0.76 eV without RPBE)", "signs": "agree"}, "reaction_energy_eV": {"rev-vdW-DF2": 0.65, "r²SCAN+rVV10": 0.59, "optB88-vdW": 0.66, "RPBE": 0.54, "range": "0.12 eV, 20% of their mean size (0.07 eV without RPBE)", "signs": "agree"}, "rates": {"about": "By transition-state theory, at kT/h over the highest in free energy of the top and the two sides, with no tunnelling, diffusion or count of equivalent paths. Where two fragments meet, a constant is per site, and is to be multiplied by both coverages. The adsorbate's atoms vibrate harmonically on a rigid slab, with imaginary modes and those under 50 cm⁻¹ raised to that, which understates the entropy of what is loosely bound.", "°C": [200, 300, 400], "forward": {"rev-vdW-DF2_zero_point_change_to_the_top_eV": -0.14, "rev-vdW-DF2_prefactor_over_the_top_at_300_°C_per_s": "3.8e+13", "log10_rate_constant_per_s": {"rev-vdW-DF2": [0.8, 3.1, 4.8], "r²SCAN+rVV10": [0.8, 3.1, 4.8], "optB88-vdW": [0.7, 3.1, 4.7], "RPBE": [1.7, 3.8, 5.4], "range": [1.0, 0.7, 0.7], "range_without_RPBE": [0.1, 0.0, 0.1]}}, "backward": {"rev-vdW-DF2_zero_point_change_to_the_top_eV": 0.02, "rev-vdW-DF2_prefactor_over_the_top_at_300_°C_per_s": "8.8e+12", "log10_rate_constant_per_s": {"rev-vdW-DF2": [5.5, 6.8, 7.7], "r²SCAN+rVV10": [4.7, 6.2, 7.2], "optB88-vdW": [5.5, 6.8, 7.7], "RPBE": [5.1, 6.5, 7.5], "range": [0.8, 0.6, 0.5], "range_without_RPBE": [0.8, 0.6, 0.5]}}, "from_the_gas": {"about": "Of an ideal gas that is trapped at every collision, and then either leaves or takes this step, on 15 sites a nm².", "collisions_per_site_and_s_at_10_Pa": [8400.0, 7600.0, 7100.0], "log10_chance_per_collision": {"rev-vdW-DF2": [0.0, 0.0, 0.0], "r²SCAN+rVV10": [0.0, 0.0, 0.0], "optB88-vdW": [0.0, 0.0, 0.0], "RPBE": [-3.1, -3.4, -3.7], "range": [3.1, 3.4, 3.7], "range_without_RPBE": [0.0, 0.0, 0.0]}}}, "in_rev-vdW-DF2": {"apart": {"cyclo[C(CO)CHCHCHCH]*": "C to 1 Pt (×6)", "H*": "H to 3 Pt", "cyclo[C(CO)CCHCHCH]*": "C to 1 Pt (×3); C to 3 Pt"}, "along_the_path": {"before": {"eV_against_the_top_on_the_structures_mesh": -1.27, "parting_C10–H11_Å": 1.1, "bonded": "C to 1 Pt (×6)"}, "top": {"eV_against_the_top_on_the_structures_mesh": 0.0, "parting_C10–H11_Å": 1.57, "bonded": "C to 1 Pt (×3); C to 3 Pt; H to 1 Pt"}, "after": {"eV_against_the_top_on_the_structures_mesh": -0.46, "parting_C10–H11_Å": 2.76, "bonded": "C to 1 Pt (×3); C to 2 Pt; H to 2 Pt"}}, "at_the_top": {"bonds_to_the_slab_Å": {"C2–Pt(s)": [2.03], "C3–Pt(s)": [2.17], "C8–Pt(s)": [2.17], "C10–Pt(s)": [2.03, 2.46, 2.51], "H11–Pt(s)": [1.63]}, "own_bonds_Å": {"O1–C2": 1.2, "C2–C3": 1.5, "C3–C4": 1.47, "C4–C6": 1.37, "C6–C8": 1.47, "C3–C10": 1.46, "C8–C10": 1.46}, "bader_charge_e": -0.05, "bader_charges_e": {"O1": -1.04, "C2": 0.94, "C3": -0.06, "C4": -0.01, "C6": -0.01, "C8": -0.06, "C10": -0.14}, "work_function_eV": {"clean": 5.95, "with_it": 5.43}, "d_band_centre_of_the_bonded_atoms_when_clean_eV": -2.18, "largest_move_of_a_slab_atom_Å": 0.25, "wavenumbers_cm-1": "799i 73 101 138 225 247 264 279 354 445 498 545 589 628 689 735 789 810 889 898 994 1048 1086 1154 1218 1259 1324 1462 1712 1936 3049 3121 3140", "structure_Å": "O1 0.00 0.00 2.98; C2 -0.13 -0.74 2.04; C3 -0.91 -2.02 2.02; C4 -1.98 -2.44 2.94; H5 -2.64 -1.74 3.45; C6 -2.03 -3.80 2.97; H7 -2.74 -4.40 3.54; C8 -0.96 -4.38 2.15; H9 -0.41 -5.26 2.49; C10 -0.26 -3.24 1.57; H11 1.30 -3.27 1.74; Pt(s) 0.64 -0.38 0.19; Pt(s) -1.69 -1.99 0.00; Pt(s) -1.37 -4.94 0.09; Pt(s) 1.16 -3.21 0.12"}}, "notes": ["No barrier was sought between the gas and its adsorbed state."], "run_times": ["a search for a fragment's poses with the learned potential PET-MAD (87 atoms): 636 s on 16 vCPUs (AMD EPYC).", "a search for a step's saddles with the learned potential PET-MAD (87 atoms): 551 s on 16 vCPUs (AMD EPYC).", "rev-vdW-DF2 search for a saddle and its ends in our DFT code, with the learned potential PET-MAD choosing the steps, 2 runs (87 atoms): 642 to 960 s each on 16 vCPUs (AMD EPYC, Intel Xeon).", "rev-vdW-DF2 relaxation of a slab in our DFT code (76 atoms): 85 s on 16 vCPUs (Intel Xeon).", "rev-vdW-DF2 single point on a slab in our DFT code, with a search for lower electronic states, 3 runs (76 to 87 atoms): 46 to 1,227 s each on 16 vCPUs (AMD EPYC, Intel Xeon).", "r²SCAN+rVV10 single point on a slab in our DFT code, with a search for lower electronic states, 2 runs (76 to 87 atoms): 208 to 231 s each on 16 vCPUs (AMD EPYC).", "optB88-vdW single point on a slab in our DFT code, with a search for lower electronic states, 2 runs (76 to 87 atoms): 71 to 201 s each on 16 vCPUs (AMD EPYC, Intel Xeon).", "RPBE single point on a slab in our DFT code, with a search for lower electronic states, 2 runs (76 to 87 atoms): 78 to 133 s each on 16 vCPUs (AMD EPYC, Intel Xeon).", "searches for saddles and their ends with a learned potential, and not DFT (87 atoms): 21 s on one shared H100.", "rev-vdW-DF2 force constants of an adsorbate by finite differences in our DFT code, 2 runs (87 atoms): 898 to 1,171 s each on 16 vCPUs (AMD EPYC, Intel Xeon)."]}